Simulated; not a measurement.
{"conductor": "CuAl2 (θ phase)", "boundary": "Σ5 (310)[001] symmetric tilt boundary", "disorientation_deg": 36.9, "guest": "F as an interstitial", "series": ["The resistance that guests add to the Σ5 (310)[001] symmetric tilt boundary of CuAl2 (θ phase)", "The resistance that F adds to conductors' grain boundaries"], "method": "Landauer transmission at zero bias between two semi-infinite perfect crystals, from plane-wave PAW DFT in our DFT code, in r²SCAN, PBEsol and LAK (the meta-GGA of Lebeda, Aschebrock and Kümmel), all on one structure. The junction's potential comes from a slab of 163 atoms, with about 15 Å or more of each crystal, k-points that span 38 Å or more, a Gaussian smearing of 0.1 eV and no search for lower electronic states. Each crystal's potential comes from a bulk run of its own. The plane waves fade out smoothly around 570 eV in r²SCAN, 510 eV in PBEsol and 570 eV in LAK. The conductance per area, G, is averaged over the electrons' energies at 300 K, with the atoms at rest, and is summed over 984 inequivalent k-points in r²SCAN, which the program refined. With G₁ and G₂ the perfect crystals' ballistic conductances, the specific resistance is 1/G − (1/G₁ + 1/G₂)/2, a formula that takes the arriving electrons' directions to be randomised. 1 fΩ m² is 10⁻¹⁵ Ω m². Those sizes and methods are of the cell with 2.2 guests per nm². The clean boundary has the same cutoffs, in its own repeat.", "structure_found_by": "The clean boundary is flat, ordered and at 0 K. 829 trials on interatomic potentials, ranked by the learned potential PET-MAD, proposed its forms, at the crystal's own composition. r²SCAN relaxed the best in a periodic bicrystal, whose boundaries are about 13 Å apart, and this is the lowest that ended soundly, or the simplest that ties with it. It was then set between two perfect crystals at r²SCAN's lattice, which were held at the offset of that bicrystal's grains, and r²SCAN relaxed the 21 Å between them again, in a slab with about 7 Å or more of each. At 1.1 guests per nm², a learned potential proposed the guest's sites, r²SCAN relaxed 7 of them, and the lowest sound one was taken. Each denser cell starts from that site in a smaller repeat, with no new search, so it needn't be the lowest form at its coverage, and whether it would form wasn't calculated. Every cell was relaxed as a bicrystal with guests at one of its two boundaries, whose grains could part and slide, and then between perfect crystals as the clean one was. The guests are an ordered array, and not a random one. The dilute guest had no moment over 0.1 μB, so no cell has spin.", "tests": "On 15 ordered grain boundaries in 11 conductors, 25 Å of each crystal in the slab changed the resistance by at most 0.5%. Relaxing a region about 10 Å thicker around each of those boundaries changed its resistance by at most 2%. As a second code, SIESTA with TBtrans repeated 200 of our smaller ordered boundaries in PBEsol, on the same structures and by the same formula. Of those, 95 had a guest, and 183 were drawn at random. It gave no result on 2 more. Our DFT code's whole resistance differed from SIESTA's by a median 1.3%, and by at most 20%. In seven null tests, in which the guest was the host's own atom in a shaken supercell, the resistance came within 1.5% of the clean boundary's, and our margin for a real change is twice that. Without the refined run, what the guests add in the main method moved by a median 0.2% of the clean boundary's resistance, and by at most 3%, in 51 cells of 19 cases. A null test at copper's coherent twin was then 3.6% off, so without that run the margin is 7% at a boundary that reflects under a tenth.", "lab_check": "We found no usable measurement of what a known amount of an impurity adds to a boundary's resistance. On elemental metals' clean boundaries this method missed its lab check, as in earlier studies, since real polycrystals resisted up to several times as much.", "doubts": ["Some of these results are doubtful; see the notes after them."], "the_dilute_site": {"about": "In r²SCAN and RPBE, on r²SCAN's structures, scaled to each method's lattice, at a fixed length and at 0 K. A negative energy favours the boundary over the guest's lowest such site in the bulk. No such energy is given in PBEsol, where another form or spin state of the guest at this boundary lies over 0.05 eV below this one. In 20 tests, twice the area moved such an energy by about 0.04 eV on average (3 to 6% of the mean size), and by 0.2 eV at most. The lab check above isn't of these energies.", "sort": "an added atom", "distance_from_the_boundary's_plane_A": 0.39, "segregation_energy_eV": {"r²SCAN": -0.11, "RPBE": -0.07}}, "by_coverage": [{"guests_per_nm2": 1.1, "guests'_spacing_along_their_rows_and_between_those_A": [9.6, 9.5], "doubts": ["Some of these results are doubtful; see the notes after them."], "results": {"r²SCAN": {"specific_resistance_fOhm_m2": 0.625, "conductance_per_fOhm_m2": 0.5867, "perfect_crystal's_ballistic_conductance_per_fOhm_m2": 0.926, "percent_of_channels_reflected": 36.6, "program's_estimate_of_the_k_sum's_error_in_the_conductance_percent": 0.7}, "PBEsol": {"specific_resistance_fOhm_m2": 0.571, "conductance_per_fOhm_m2": 0.6186, "perfect_crystal's_ballistic_conductance_per_fOhm_m2": 0.957, "percent_of_channels_reflected": 35.3, "program's_estimate_of_the_k_sum's_error_in_the_conductance_percent": 0.7}, "LAK": {"specific_resistance_fOhm_m2": 0.649, "conductance_per_fOhm_m2": 0.572, "perfect_crystal's_ballistic_conductance_per_fOhm_m2": 0.91, "percent_of_channels_reflected": 37.1, "program's_estimate_of_the_k_sum's_error_in_the_conductance_percent": 0.8}}, "clean_boundary's_specific_resistance_fOhm_m2": {"r²SCAN": 0.502, "PBEsol": 0.447, "LAK": 0.524}, "added_resistance_fOhm_m2": {"r²SCAN": 0.122, "PBEsol": 0.124, "LAK": 0.125}, "added_as_percent_of_the_clean": {"r²SCAN": 24, "PBEsol": 28, "LAK": 24}, "agreement": "All 3 methods with a value have it raise the resistance, by 24% to 28%.", "in_r²SCAN": {"guest's_neighbours_within_1.25_times_its_shortest_bonds_A": {"Al": [1.76, 1.89]}, "widening_over_the_clean_boundary_A": 0.04, "grains'_slide_from_the_start_A": 0.04, "largest_change_in_a_distance_under_3.5_A_from_the_start_A": 0.05, "guest's_Bader_charge_e": "left out, as the program doubted its basins"}, "notes_on_the_results": {"doubts": ["In r²SCAN and PBEsol and LAK this cell or the clean one lacks the second, refined self-consistent run, so their difference is less sure."]}}, {"guests_per_nm2": 2.2, "guests'_spacing_along_their_rows_and_between_those_A": [4.8, 9.5], "doubts": ["Some of these results are doubtful; see the notes after them."], "results": {"r²SCAN": {"specific_resistance_fOhm_m2": 0.737, "conductance_per_fOhm_m2": 0.5497, "perfect_crystal's_ballistic_conductance_per_fOhm_m2": 0.924, "percent_of_channels_reflected": 40.5, "program's_estimate_of_the_k_sum's_error_in_the_conductance_percent": 0.8}, "PBEsol": {"specific_resistance_fOhm_m2": 0.681, "conductance_per_fOhm_m2": 0.5788, "perfect_crystal's_ballistic_conductance_per_fOhm_m2": 0.955, "percent_of_channels_reflected": 39.4, "program's_estimate_of_the_k_sum's_error_in_the_conductance_percent": 0.7}, "LAK": {"specific_resistance_fOhm_m2": 0.765, "conductance_per_fOhm_m2": 0.5359, "perfect_crystal's_ballistic_conductance_per_fOhm_m2": 0.908, "percent_of_channels_reflected": 41.0, "program's_estimate_of_the_k_sum's_error_in_the_conductance_percent": 0.8}}, "clean_boundary's_specific_resistance_fOhm_m2": {"r²SCAN": 0.502, "PBEsol": 0.447, "LAK": 0.524}, "added_resistance_fOhm_m2": {"r²SCAN": 0.235, "PBEsol": 0.234, "LAK": 0.241}, "added_as_percent_of_the_clean": {"r²SCAN": 47, "PBEsol": 52, "LAK": 46}, "agreement": "All 3 methods with a value have it raise the resistance, by 46% to 52%.", "in_r²SCAN": {"guest's_neighbours_within_1.25_times_its_shortest_bonds_A": {"Al": [1.76, 1.89]}, "widening_over_the_clean_boundary_A": 0.06, "grains'_slide_from_the_start_A": 0.13, "largest_change_in_a_distance_under_3.5_A_from_the_start_A": 0.21, "guest's_Bader_charge_e": "left out, as the program doubted its basins"}, "notes_on_the_results": {"doubts": ["In r²SCAN and PBEsol and LAK this cell or the clean one lacks the second, refined self-consistent run, so their difference is less sure."]}}], "the_boundary": {"about": "In r²SCAN, for the clean boundary in the periodic bicrystal. A bond joins unlike atoms within 3.2 Å. An atom is disturbed if its neighbours lie, as a root mean square, over a tenth of the shortest bond from their places in either grain.", "lattice_constants_A": [6.001, 6.001, 4.8], "energy_J_m2": 0.273, "excess_volume_A3_per_A2": 0.07, "repeat's_area_A2": 45.5, "the_boundary's_plane_is": "a mirror", "disturbed_atoms_per_nm2": 22.0, "net_bonds_missing_per_nm2": 0.0, "shortest_distances_A": {"bicrystal": {"Al–Al": 2.64, "Al–Cu": 2.38, "Cu–Cu": 2.35}, "bulk": {"Al–Al": 2.7, "Al–Cu": 2.56, "Cu–Cu": 2.4}}}, "structure_at_2.2_guests_per_nm2": {"guest's_place_among_the_atoms_between_counted_from_0": 30, "repeat_in_the_plane_A": [[4.7997, 0.0, 0.0], [2.3999, 9.4891, 0.0]], "lower_crystal": {"fills_the_heights_below_A": 2.877, "vectors_A": [[4.7997, 0.0, 0.0], [-2.3999, 9.4891, 0.0], [-2.3999, 3.7956, 1.8978]], "atoms_A": [["Cu", 5.996, 8.527, 3.826], ["Cu", 8.396, 8.527, 3.826], ["Al", 4.796, 5.076, 5.984], ["Al", 7.196, 10.08, 5.464], ["Al", 4.796, 8.267, 6.068], ["Al", 7.196, 6.889, 5.379]]}, "atoms_between_A": [["Al", 4.795, 3.095, 3.485], ["Al", 4.796, 6.294, 3.549], ["Cu", 5.996, 8.53, 3.821], ["Cu", 3.595, 8.53, 3.821], ["Al", 2.395, 1.276, 4.088], ["Al", 2.396, 4.474, 4.173], ["Al", 2.395, 6.897, 5.367], ["Al", 4.795, 0.586, 5.471], ["Cu", 1.196, 2.826, 5.724], ["Cu", 3.594, 2.826, 5.724], ["Al", 4.795, 5.071, 5.96], ["Al", 4.795, 8.274, 6.063], ["Al", 2.394, 1.186, 7.283], ["Al", 2.395, 4.395, 7.329], ["Cu", 3.595, 6.632, 7.598], ["Cu", 5.994, 6.632, 7.598], ["Al", 2.394, 8.873, 7.882], ["Al", 4.794, 2.532, 7.958], ["Al", 4.794, 4.974, 9.118], ["Al", 4.794, 8.16, 9.228], ["Cu", 3.589, 0.916, 9.55], ["Cu", 1.199, 0.916, 9.55], ["Al", 2.394, 3.173, 9.708], ["Al", 2.394, 6.375, 9.807], ["Al", 4.794, 2.526, 11.065], ["Al", 2.394, 8.75, 11.118], ["Cu", 3.564, 4.742, 11.335], ["Cu", 1.224, 4.742, 11.335], ["Al", 4.794, 6.918, 11.661], ["Al", 2.394, 0.363, 11.693], ["F", 2.393, 1.852, 12.864], ["Al", 2.395, 3.556, 13.32], ["Al", 4.794, 4.362, 13.334], ["Al", 2.394, 6.194, 13.363], ["Cu", 5.989, 8.363, 13.389], ["Cu", 3.599, 8.363, 13.389], ["Al", 4.793, 1.041, 13.417], ["Al", 4.794, 6.827, 15.063], ["Al", 2.395, 0.241, 15.134], ["Cu", 1.222, 4.61, 15.355], ["Cu", 3.568, 4.61, 15.355], ["Al", 4.795, 2.398, 15.649], ["Al", 2.395, 8.554, 15.703], ["Al", 2.396, 6.198, 16.934], ["Al", 2.395, 3.057, 17.014], ["Cu", 1.191, 0.8, 17.233], ["Cu", 3.6, 0.8, 17.233], ["Al", 4.796, 8.043, 17.53], ["Al", 4.795, 4.842, 17.595], ["Al", 4.796, 2.427, 18.795], ["Al", 2.396, 8.734, 18.886], ["Cu", 3.597, 6.492, 19.141], ["Cu", 5.994, 6.492, 19.141], ["Al", 2.396, 4.259, 19.414], ["Al", 2.396, 1.053, 19.481], ["Al", 4.796, 8.131, 20.689], ["Al", 4.796, 4.936, 20.781], ["Cu", 3.595, 2.693, 21.027], ["Cu", 1.198, 2.693, 21.027], ["Al", 4.796, 0.454, 21.29], ["Al", 2.396, 6.758, 21.377], ["Al", 2.396, 4.339, 22.577], ["Al", 2.396, 1.138, 22.663], ["Cu", 3.595, 8.391, 22.93], ["Cu", 5.998, 8.391, 22.93], ["Al", 4.796, 6.153, 23.196], ["Al", 4.796, 2.958, 23.268]], "upper_crystal": {"fills_the_heights_above_A": 23.874, "vectors_A": [[-4.7997, 0.0, 0.0], [2.3999, -9.4891, 0.0], [2.3999, -3.7956, 1.8978]], "atoms_A": [["Cu", 1.197, 0.797, 17.231], ["Cu", -1.203, 0.797, 17.231], ["Al", 2.397, 4.249, 19.389], ["Al", -0.003, -0.756, 18.869], ["Al", 2.397, 1.057, 19.474], ["Al", -0.003, 2.435, 18.785]]}}, "notes_on_the_results": {"doubts": ["Its disturbed atoms lie in separate layers, or spread over more than 9 Å, so it may include a fault beside the named boundary, and its values are those of the whole."]}, "run_times": ["r²SCAN relaxation between two leads, in our DFT code (114 atoms): 16 s on one H200.", "r²SCAN relaxation of a bicrystal and its third vector, in our DFT code, 4 runs (84 to 169 atoms): 32 to 207 s each on 32 vCPUs (AMD EPYC 9755, Intel Xeon).", "r²SCAN relaxation between two leads, in our DFT code, 2 runs (115 to 229 atoms): 177 to 441 s each on 32 vCPUs (AMD EPYC 9755).", "r²SCAN transmission in our DFT code (325 atoms): 496 s on one H100.", "PBEsol transmission in our DFT code (325 atoms): 395 s on one H100.", "LAK transmission in our DFT code, 2 runs (162 to 325 atoms): 117 to 509 s each on one H100.", "r²SCAN transmission in our DFT code, 2 runs (162 to 163 atoms): 1,791 to 3,135 s each on 32 vCPUs (AMD EPYC 9755, Intel Xeon 6975P-C).", "PBEsol transmission in our DFT code, 2 runs (162 to 163 atoms): 2,623 to 2,897 s each on 32 vCPUs (AMD EPYC 9755, Intel Xeon Platinum 8259CL).", "LAK transmission in our DFT code (163 atoms): 3,292 s on 32 vCPUs (Intel Xeon)."]}